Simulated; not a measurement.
{"step": "MoHCp(CO)3* + H* → MoH(CO)3* + CpH*", "abbreviations": {"CpH": "cyclopentadiene, C5H6", "Cp": "cyclopentadienyl, C5H5"}, "face": "Mo(110)", "about": "Part of a network of reactions for the thermal atomic layer deposition of Mo on itself. The slab was cut from the crystal at rev-vdW-DF2's lattice (a = 3.149 Å), and is 6.7 Å thick, with its lowest 50% of atoms held. In rev-vdW-DF2's tests of this slab with Cl, CO and an adatom, a finer k-mesh than the energies' moved an energy of adsorption by up to 0.03 eV (1.5%), a wider cell (where the site was the same) by 0.02 eV (0.8%), and more held layers by 0.02 eV (0.9%), where the percentages are of those energies' mean size. ", "method": "Plane-wave PAW DFT in our DFT code. rev-vdW-DF2 made the structures and vibrations, from starts that learned potentials proposed, and r²SCAN+rVV10, optB88-vdW and RPBE are single points on those structures. optB88-vdW is close kin to rev-vdW-DF2, so their agreement shows little, and RPBE has no dispersion, so it binds large fragments too weakly. A star marks what is adsorbed. Each fragment is alone in its cell on a clean face, where a film that grows is crowded and rough. Energies are electronic, with no zero-point energy unless they say so. The slab is Mo100, with its lowest 50 atoms held, in a cell of 1.75 nm² by 27.5 Å, with a dipole correction. Its k-mesh is 2×2 shifted for structures and 3×3 for energies, which are extrapolated from a Gaussian smearing of 0.2 eV. Each energy had a search for lower electronic states. rev-vdW-DF2's also tested for a magnet, and the other methods have spin only where it found one. Wavenumbers are with the slab held still, so by the reduced mass the stretch of a bond to one of its atoms is too low, by up to about half where that atom is much the lighter. Reactants and products are each at their lowest found, and apart, from runs that aren't among those timed here. For a metal complex that any cycle doses, a whole silane, H2, O2, O3 and N2O, that is only among the forms in which it lands from the gas. Atoms count as bonded within 1.22 times the sum of their covalent radii plus 0.1 Å, and hollows of different stacking aren't told apart.", "search": "The learned potential PET-MAD began 64 scans, and refined the lowest. Another learned potential climbed from 32 copies of the lowest tops. DFT tried 4 of the lowest paths, and a lower one may exist. Moves between sites and conformers are taken to be faster than the step. One calculator jumped between all these structures, which is the likely cause of any warning on its trajectory's energy.", "known_errors": ["Against 15 barriers of small molecules on Ru, Rh, Ir and NiAl, derived from measurements (three are those of functionals that match molecular beams, one of them RPBE), the mean absolute error was 0.41 eV (46% of the mean size) in rev-vdW-DF2, 0.50 (55%) in r²SCAN+rVV10, 0.35 (39%) in optB88-vdW and 0.16 (18%) in RPBE. On average rev-vdW-DF2 put the 7 from the gas 0.56 eV (77%) too low, the 5 splittings on the surface 0.29 eV (31%) too low and the 3 recombinations 0.28 eV (22%) too high. In rev-vdW-DF2, 29 differences between them of over 0.2 eV (0.87 on average) were 58% off, and 86% had the right sign. So rev-vdW-DF2 missed our pass mark (0.2 eV and 25%, with differences under 50% off and 85% right in sign). RPBE met it. Trends between faces are barely tested. No measured case had a halogen, a precursor or a large ligand, or was on Mo or a silicide.", "In all 26 whole reactions that were checked against tabulated enthalpies (of metal halides, carbonyls and RuO₄), all four methods put the way from the gaseous precursor to the film too far uphill, by a mean 1.6 to 1.9 eV a molecule (47% to 57% of the mean size). Their spread doesn't show this error, and how it's shared among the steps is unknown.", "A random 162 steps were searched again on PET-MAD alone, about three times as hard and from another seed. In rev-vdW-DF2 its top was over 0.1 eV lower (about 14% of a typical barrier) in 24, and that much higher in 11. Only 10 of the lower ones were converged saddles that lead to the products, and those were at most 0.5 eV lower.", "As a test of the program alone, VASP made r²SCAN+rVV10 single points on the same structures for 1099 steps of smaller fragments without spin. Its barriers differed from our DFT code's by a mean 0.004 eV (0.6% of their mean size), and by at most 0.03."], "outcome": "On the lowest proposed path DFT couldn't converge this step's saddle, so the barrier is only an estimate, which may be too high or too low. The top is no stationary point: DFT relaxed it with its reacting coordinates held where PET-MAD's path was highest, and with springs on any other bond within the adsorbate that was about to part. Its distances from the slab were held too, as a first relaxation slid away from that point or was otherwise unsound. ", "reaction_energy_eV": {"rev-vdW-DF2": 0.47, "r²SCAN+rVV10": 0.38, "optB88-vdW": 0.58, "RPBE": 0.72, "range": "0.34 eV, 63% of their mean size (0.20 eV without RPBE)", "signs": "agree"}, "in_rev-vdW-DF2": {"apart": {"MoHCp(CO)3*": "Mo to 3 Mo; C to 3 Mo (×2); O to 2 Mo (×2); C to 2 Mo; O to 1 Mo; H to 1 Mo", "H*": "H to 3 Mo", "MoH(CO)3*": "Mo to 4 Mo; C to 3 Mo (×3); O to 1 Mo; O to 2 Mo; H to 2 Mo", "CpH*": "C to 1 Mo (×2); C to 2 Mo (×2)"}, "at_the_top": {"bonds_to_the_slab_Å": {"Mo1–Mo(s)": [2.43, 2.55, 2.96, 3.37], "C2–Mo(s)": [2.31], "C4–Mo(s)": [2.35], "C6–Mo(s)": [2.29, 2.45, 2.48], "C8–Mo(s)": [2.27], "C12–Mo(s)": [2.18, 2.18, 2.31], "O13–Mo(s)": [2.12, 2.35], "C14–Mo(s)": [2.04, 2.27, 2.33], "O15–Mo(s)": [2.19], "C16–Mo(s)": [2.19, 2.25, 2.46], "O17–Mo(s)": [2.15, 2.37], "H18–Mo(s)": [1.82, 1.87], "H19–Mo(s)": [1.98]}, "own_bonds_Å": {"C2–C4": 1.51, "C4–C6": 1.56, "C6–C8": 1.49, "C2–C10": 1.46, "C8–C10": 1.4, "Mo1–C12": 2.19, "C12–O13": 1.37, "Mo1–C14": 2.56, "C14–O15": 1.31, "Mo1–C16": 2.02, "C16–O17": 1.32, "Mo1–H18": 2.03, "C4–H19": 1.14}, "bader_charge_e": -4.08, "bader_charges_e": {"Mo1": 0.81, "C2": -0.21, "C4": -0.08, "C6": -0.39, "C8": -0.18, "C10": -0.09, "C12": -0.29, "O13": -1.06, "C14": -0.09, "O15": -1.08, "C16": -0.14, "O17": -1.09}, "work_function_eV": {"clean": 4.84, "with_it": 4.32}, "d_band_centre_of_the_bonded_atoms_when_clean_eV": -0.2, "largest_move_of_a_slab_atom_Å": 0.39, "wavenumbers_cm-1": "70i 67i 39 98 109 132 151 162 184 196 202 240 251 281 316 324 334 359 369 396 412 422 437 473 498 549 633 672 727 768 801 862 888 923 932 949 953 972 1028 1036 1069 1100 1157 1184 1188 1234 1246 1299 1344 1390 1582 2428 2647 2871 3028 3092 3108"}}, "notes": ["Whatever has over nine atoms other than H is in a wider cell than the rest. Each energy is taken against its own cell's clean slab.", "Past the top further bonds part, to give MoH(CO)2* + CpH* + CO*, so the path doesn't end at the equation's products, and any backward rate follows only from detailed balance."], "run_times": ["a search for a fragment's poses with the learned potential PET-MAD (118 atoms): 1,747 s on 16 vCPUs (AMD EPYC).", "a search for a step's saddles with the learned potential PET-MAD (119 atoms): 3,943 s on 16 vCPUs (AMD EPYC).", "rev-vdW-DF2 search for a saddle and its ends in our DFT code, with the learned potential PET-MAD choosing the steps (119 atoms): 19,318 s on 16 vCPUs (Intel Xeon).", "rev-vdW-DF2 relaxation of a slab in our DFT code (100 atoms): 112 s on 16 vCPUs (AMD EPYC).", "rev-vdW-DF2 single point on a slab in our DFT code, with a search for lower electronic states, 2 runs (100 atoms): 46 to 698 s each on 16 vCPUs (AMD EPYC).", "r²SCAN+rVV10 single point on a slab in our DFT code, with a search for lower electronic states, 2 runs (100 to 119 atoms): 342 to 1,342 s each on 16 vCPUs (AMD EPYC, Intel Xeon).", "optB88-vdW single point on a slab in our DFT code, with a search for lower electronic states, 2 runs (100 to 119 atoms): 82 to 141 s each on 16 vCPUs (AMD EPYC).", "RPBE single point on a slab in our DFT code, with a search for lower electronic states, 2 runs (100 to 119 atoms): 78 to 215 s each on 16 vCPUs (AMD EPYC, Intel Xeon).", "searches for saddles and their ends with a learned potential, and not DFT (119 atoms): 16 s on one shared H100.", "rev-vdW-DF2 relaxation of a held top in our DFT code, with the learned potential PET-MAD choosing the steps (119 atoms): 327 s on 16 vCPUs (Intel Xeon).", "a run of our DFT code that needed more memory (119 atoms): 1,275 s on 16 vCPUs (Intel Xeon).", "rev-vdW-DF2 single point on a slab in our DFT code, with a search for lower electronic states (119 atoms): 381 s on 32 vCPUs (Intel Xeon).", "rev-vdW-DF2 force constants of an adsorbate by finite differences in our DFT code, 4 runs (119 atoms): 1,261 to 2,546 s each on 16 vCPUs (AMD EPYC, Intel Xeon)."]}